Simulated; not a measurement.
{"formula": "BaGa2Ge2O8", "space_group": "P2_1/c", "property": "point defect", "of": {"defect": "O vacancy", "site": ["O", "4e", 0.006, 0.0771, 0.3027]}, "method": {"name": "r²SCAN supercell at one k-point, searched from several starting structures in PBEsol, corrected for its size, and set against HSE06's band edges", "program": "VASP 6.6.1, with our DFT code for the band edges and the permittivity, and pydefect 0.10.1 for the correction", "known_error": "Seven anion vacancies' levels were 0.6 eV from measured ones on average; formation energies were 0.5 eV off for Schottky and Frenkel pairs, nearly all in halides, and a like calculation of neutral oxygen vacancies was 0.8 eV off."}, "notes": ["The remaining notes are on the crystal's structure and ground state.", "The gap in r²SCAN is typically 20 to 30% too narrow, by our tests."], "caution": "Some of these results are doubtful; see the notes after them.", "values": {"host_band_gap_eV": 5.32, "stable_charges": [2, 0], "further_charges_may_be_stable": true, "transition_levels": [{"charges": "+2/0", "above_valence_band_eV": 2.32, "below_conduction_band_eV": 3.0}], "formation_energy_with_fermi_level_at_valence_band_top_eV": {"+2": -3.86, "+1": -0.86, "0": 0.77}, "formation_energy_with_fermi_level_in_mid_gap_eV": 0.77, "growth_for_these_energies": {"favours_the_defect": "most", "chemical_potentials_from_elements_at_0_K_eV": {"O": -2.86}, "in_equilibrium_with": ["elemental Ge", "solid Ba₃Ga₁₀GeO₂₀ (structure by analogy)", "solid BaGeO₃ from OQMD"]}, "opposite_growth": {"chemical_potentials_from_elements_at_0_K_eV": {"O": -1.1}, "in_equilibrium_with": ["O₂ gas at 1000 K and 1 bar"], "adds_to_formation_energy_eV": 1.76}}, "structure": {"cell": {"a": 8.794, "b": 9.954, "c": 9.372, "beta": 90.32}, "sites": [["Ba", "4e", 0.2499, 0.0879, 0.1087], ["Ga", "4e", 0.0712, 0.6919, 0.0615], ["Ga", "4e", 0.4328, 0.0798, 0.7288], ["Ge", "4e", 0.0628, 0.0835, 0.7355], ["Ge", "4e", 0.4386, 0.6961, 0.065], ["O", "4e", 0.006, 0.0771, 0.3027], ["O", "4e", 0.0587, 0.6336, 0.6257], ["O", "4e", 0.0629, 0.1916, 0.5898], ["O", "4e", 0.2447, 0.0879, 0.8137], ["O", "4e", 0.2609, 0.6433, 0.0065], ["O", "4e", 0.4297, 0.1906, 0.5746], ["O", "4e", 0.4411, 0.6363, 0.624], ["O", "4e", 0.4928, 0.0896, 0.2992]], "relaxed_in": "r²SCAN", "starting_structure": "a measured one from the Crystallography Open Database"}, "ground_state": {"method": "r²SCAN", "program": "our DFT code", "energy_above_hull_meV_per_atom": 0, "magnetic_order": "none"}, "notes_on_the_results": {"notes": ["Charges from +2 to 0 were calculated, in a supercell of 104 atoms whose images lie 12.8 Å apart. There, at one mean-value k-point, away from Γ, VASP relaxed ten defect structures with PBEsol, and then, with r²SCAN, the best at each charge that the defect held. A relaxation stops, often at its first step in the second functional, once it is predicted to gain under 4 meV more in the first or 8 meV in the second, and that gain is counted. One that runs out of steps may have up to 50 meV left. The size correction (after Kumagai and Oba) uses a static permittivity of 7.1 to 7.3 by axis. Of three sites it is on the one that is lowest at a charge of +2, by 1.06 and 1.45 eV in PBEsol. Its other charges were started only there, and on another site its levels may differ. Of the eight sites that O has, only three were calculated.", "Aligned by the mean electrostatic potential, HSE06's valence-band top lies 0.83 eV below r²SCAN's, and its conduction-band bottom 0.38 eV above r²SCAN's, whose gap is 4.11 eV with the supercell's settings. Unless it is said below, a deep level stays put while those edges move, so its depth changes by that edge's shift.", "The level (+2/0) takes more than one electron at once (negative U), and there the charge +1 lies 0.68 eV higher.", "At a charge of +2, one Ga atom nearby moves 1.5 Å away from the site, and then has 4 O at 1.79 to 2.03 Å. At a charge of 0, its nearest Ge (at first 1.75 Å away) moves about 0.3 Å inwards, and its nearest Ga (at first 1.84 Å away) moves about 0.25 Å inwards.", "No run was made at a negative charge, since the search stops where PBEsol shows no level of the defect's own for more electrons, so such a state isn't ruled out.", "O₂ is taken as no richer than at 1000 K and 1 bar, and all else is at 0 K. With the Fermi level less than 1.93 eV above the valence-band top its energy is below zero, so it would form until it had pushed the Fermi level back.", "Only the nearest neighbours are listed, so longer bonds may be left out. HSE06 often makes so wide a gap too narrow, by a few tenths of an eV or, in the widest, by over 2 eV, so levels may lie further from one edge or both than is given, and one just inside the true gap may be missed. The edges' error also passes into the formation energies of charged states, and of those with a shallow or localised carrier.", "The remaining notes are on the crystal's structure and ground state.", "An estimate puts this formula's other structure higher. It rests on a stored DFT result in our DFT code's r²SCAN+rVV10, shifted by a fit to the scale of our DFT code's r²SCAN. Only the shift depends on a structure that a learned potential relaxed."]}, "run_times": {"this_property": ["Our DFT code, r²SCAN single point (52 atoms, 16 k-points): 18 s on 16 vCPUs (AMD EPYC).", "Our DFT code, HSE06 single point with band energies (52 atoms, 8 k-points, bands at 1 k-point): 3.6 min on 32 vCPUs (AMD EPYC).", "Our DFT code, r²SCAN single point with band energies (52 atoms, 24 k-points, bands at 4 k-points): 23 s on 16 vCPUs (AMD EPYC).", "Our DFT code, r²SCAN DFPT Γ-point phonons, permittivity and Born charges with their ground state (52 atoms, 16 k-points, further k-points of its own for the field's response): 4.8 min on 16 vCPUs (AMD EPYC).", "pydefect, finite-size charge corrections, 8 runs: 2 s each on 4 vCPUs, summing to 16 s.", "Its runs, timed or not, include those on the perfect crystal, and any on an element, but not those behind its hull of competing phases."]}}